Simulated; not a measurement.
{"formula": "Y2Co2B2CN", "space_group": "P4mm", "property": "magnetic ordering temperature, exchange couplings and magnons", "method": {"name": "r²SCAN linear response, with a classical Monte Carlo", "program": "The DFT code and UppASD 6.0.2"}, "notes": ["The spins are turned slightly, with all the electrons free to relax, and the energy is mapped on E = −Σ J e·e over pairs of unit vectors, so a positive J favours parallel spins.", "The Curie–Weiss temperature is much rougher than an ordering temperature, and can have the wrong sign where couplings compete.", "A coupling's neighbours are the number of such pairs that an atom of its first site has, on average.", "The remaining notes are on the crystal's structure and ground state.", "r²SCAN can give a metal moments that are too large, or that the real one lacks, and can choose the wrong order."], "caution": "Some of these results are doubtful; see the notes after them.", "values": {"neel_temperature_K": 248, "mean_field_temperature_K": 311, "curie_weiss_temperature_K": 222, "model_keeps_the_order": true, "magnon_bandwidth_meV": 525, "fastest_magnon_speed_km_per_s": 59, "mean_spins_with_what_they_induce_μB": {"Co": 0.45}, "chief_couplings": [{"pair": "Co–Co", "distance_Å": 2.48, "neighbours": 4, "spins": "parallel", "J_meV": 13.0}, {"pair": "Co–Co", "distance_Å": 3.5, "neighbours": 2, "spins": "parallel", "J_meV": 1.5}, {"pair": "Co–Co", "distance_Å": 3.5, "neighbours": 2, "spins": "parallel", "J_meV": 0.3}, {"pair": "Co–Co", "distance_Å": 4.95, "neighbours": 4, "spins": "parallel", "J_meV": 3.2}, {"pair": "Co–Co", "distance_Å": 5.54, "neighbours": 8, "spins": "parallel", "J_meV": -0.6}, {"pair": "Co–Co", "distance_Å": 7.43, "neighbours": 4, "spins": "parallel", "J_meV": 1.1}, {"pair": "Co–Co", "distance_Å": 7.56, "neighbours": 2, "spins": "opposed", "J_meV": -1.4}, {"pair": "Co–Co", "distance_Å": 7.96, "neighbours": 8, "spins": "opposed", "J_meV": -0.45}]}, "structure": {"cell": {"a": 3.502, "c": 7.563}, "sites": [["Y", "1a", 0, 0, 0], ["Y", "1b", 0.5, 0.5, 0.3305], ["Co", "2c", 0.5, 0, 0.6713], ["B", "1a", 0, 0, 0.5222], ["B", "1b", 0.5, 0.5, 0.8201], ["C", "1a", 0, 0, 0.3202], ["N", "1b", 0.5, 0.5, 0.0158]], "relaxed_in": "r²SCAN", "starting_structure": "a calculated one from the Open Quantum Materials Database"}, "ground_state": {"method": "r²SCAN", "program": "dft", "energy_above_hull_meV_per_atom": 35, "magnetic_order": "antiferromagnetic"}, "notes_on_the_results": {"notes": ["In this calculation it is a metal.", "All of one atom's couplings add up to: Co +80.3 meV. In such a sum each counts as positive where it favours this order. The model fades them out between 12 and 24 Å, and each sum is of the faded ones, though the chief couplings are given whole. In the model, parallel spins lie 11 meV per spin above this order, with the structure held.", "In the model this order is stable against every small turn, so no spiral, canting or other order lies lower.", "Moments this small change their size as they turn, which the model leaves out, so the temperatures may be wrong by a factor of two or more.", "The magnons are from linear spin-wave theory without anisotropy. The higher magnons would be broadened by the electrons' spin flips. The model holds these small moments at a fixed size, so its magnons may be far off.", "The response is on a k-mesh of 648 points, with a smearing of 0.1 eV.", "A metal's distant couplings converge slowly. In our test on 142 metals of up to 16 atoms, by the force theorem, a k-mesh 1.5 times as fine, with the couplings faded out by 36 Å, changed the mean-field temperature by a median 1%. It changed those stiffnesses and magnon speeds that we would give as values by a median 3%, and one in ten by over 14%, and it reversed the order's stability against small turns in 9 of the metals."]}, "run_times": {"this_property": ["r²SCAN single point (16 atoms, 98 k-points, spin-polarised, light settings): 15 s on 4 vCPUs (AMD EPYC).", "r²SCAN single point with exchange couplings (16 atoms, 648 k-points, spin-polarised): 12 min on 16 vCPUs (Intel Xeon).", "UppASD, classical Heisenberg Monte Carlo temperature scan with the model's ground state and spin waves (4 spins and 2,452 couplings per cell, supercells of some thousands of spins): 12 min on 2 vCPUs (AMD EPYC).", "Together these used 3.6 vCPU-hours."]}}